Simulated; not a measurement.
{"property": "binding of a point defect to a dislocation", "host": "Si", "host_structure": "diamond-cubic", "dislocation": "perfect screw dislocation", "burgers_vector": "1/2⟨110⟩, 3.85 Å long", "line": "⟨110⟩", "form": "glide set, reconstructed with a double period, which in r²SCAN lies 0.08 eV/Å above the lowest form found", "defect": "interstitial N", "series": ["Interstitials at the perfect screw dislocation (glide set) in Si, by defect", "Interstitial N at the dislocations of Si, by dislocation", "Interstitial N at the perfect screw dislocation (glide set) in diamond-cubic elements, by host"], "definition": "The defect's energy in the perfect crystal less that at its best place found at the core, each over the same cell without it, so that a positive value means attraction. The defect is defined by the atoms added and removed, and may take any shape. The main value has the Fermi level at the middle of each method's own gap, and on each side the charge that HSE06 makes stable there, among those found. The cores' own bands keep their filling.", "cell": "A periodic cell of 576 atoms, 15.4 Å long along the line, has two straight dislocations of opposite sign. Each lies 19 Å from the nearest other, and the cell was strained to cancel its mean stress, except along the line. They were begun undissociated, and the cell is too small for widely split partials. One dislocation takes the defect.", "method": "Plane-wave PAW DFT in our DFT code, at 0 K, with no vibrations or spin–orbit coupling. Every run has a cutoff of 330 eV (the middle of its fade, and below the program's default for many elements) and Gaussian smearing of 0.01 eV. r²SCAN relaxed the structures, at its own lattice. The values in HSE06 and a dielectric-dependent r²SCAN hybrid (8.5% exact exchange, which is 1/ε∞ in r²SCAN) are single points on those. Each supercell's energy follows our DFT code's search for lower electronic states, magnetic ones included. The reference is a perfect supercell of 576 atoms with the same length along the line. Forces are under 0.02 eV/Å, at the k-point (¼, ¼, ¼). Charged cells have Kumagai and Oba's correction, with r²SCAN's static permittivity (a mean of 11.7), and the two cells are aligned by the potential at the atoms farthest from the cores. A charge counts only where our own test finds its carriers bound to the defect, and not spread through the cell or along a core. A carrier that only a hybrid's own relaxation would trap is missed.", "search": "At the core the learned potential PET-MAD made 96 relaxations, from unlike hollows and other places and from random leaps. At each charge of the main search another learned potential relaxed 76 starts. In 144 more in all, the interstitial had changed places with a near atom. DFT relaxed 10 structures: the lowest of those, and at other charges its own lowest. The perfect crystal was searched likewise, with 8 in DFT.", "known_errors": "This kind of calculation missed its small check against measurements. In Si, r²SCAN binds neutral O 44% and neutral B 90% more strongly than measured, and neutral Au 53% more weakly, though measurements average over sites. A weaker check of sites, mostly against images of nitride alloys, passed with 9 of 10: in eight cases in GaN, AlN and diamond (four from one experiment) r²SCAN puts the solute on the observed side of the core, as its size alone would, and in GaN it picks the dislocation that gathers more Al, but not the one that gathers more Mg. Binding energies in other hosts, and the charge levels, are unchecked. In 15 repeats, a cell with 1.8 times the atoms changed r²SCAN's binding by 0.025 eV (3%) on average, and by up to 0.08 eV (20%) for a charged dopant in GaAs. In 5, a longer line changed it by 0.016 eV (1%) on average. In 29 random cases, two searches from different seeds, one twice as wide and neither with exchanges of atoms, gave main values within 0.05 eV in 25. For a vacancy and an interstitial in SiC they differed by 0.6 and 0.7 eV (19 and 66%). In 6 cases the energy at some charge differed by over 0.1 eV, so the other charges and the levels are less sure. On 67 bindings in 14 semiconductors, r²SCAN in VASP differed by 0.024 eV (2%) on average, and at most by 0.18 eV (43%), for Cu in InP. That leaves out five in which VASP ended in another spin state, and those in which it gave no value. In 58 tests of r²SCAN, PBEsol and RPBE on small cells, these settings gave forces within 0.5% of those at 600 eV with the default cores.", "charge": {"at_the_core": 0, "in_the_perfect_crystal": 0}, "binding_energy_eV": {"r²SCAN": 1.94, "HSE06": 1.95, "dielectric-dependent r²SCAN hybrid": 1.98}, "agreement": "All find attraction. They span 0.04 eV, or 2% of their mean size.", "by_charge": {"+1": {"r²SCAN at the core": "3 Si at 1.70–1.79 Å, 0.0 μB", "r²SCAN in the perfect crystal": "3 Si at 1.69–1.78 Å, 0.0 μB", "binding_eV": {"r²SCAN": 1.79, "HSE06": 1.78}}, "0": {"r²SCAN at the core": "3 Si at 1.73–1.78 Å, 1.0 μB", "r²SCAN in the perfect crystal": "3 Si at 1.72–1.77 Å, 1.0 μB", "binding_eV": {"r²SCAN": 1.94, "HSE06": 1.95}}, "−1": {"r²SCAN at the core": "3 Si at 1.75–1.78 Å, 0.0 μB", "r²SCAN in the perfect crystal": "2 Si at 1.64 Å, 0.0 μB", "binding_eV": {"r²SCAN": 2.0, "HSE06": 2.05}}, "−3": {"r²SCAN at the core": "leaves electrons in a band", "r²SCAN in the perfect crystal": "leaves electrons in a band"}}, "charge_levels": {"about": "Transitions between the charges that count, in eV above the perfect crystal's valence edge, so with no shallow, hydrogen-like ones. HSE06 has only the charges that r²SCAN makes stable in or near its gap, at the core or in the crystal. The core's are given only within the window in which the clean core stays neutral, as judged by the clean array's bands and by opening a bond to trap two carriers.", "r²SCAN": {"crystal's_gap": 0.77, "in_the_perfect_crystal": {"+1/0": 0.24, "0/−1": 0.57}, "window": [0.21, 0.57], "at_the_core": {"0/−1": 0.51}, "binding_eV_with_the_Fermi_level_at_the_window's_ends": [1.91, 2.0]}, "HSE06": {"crystal's_gap": 1.15, "in_the_perfect_crystal": {"+1/0": 0.52, "0/−1": 0.87}, "window": [0.22, 0.95], "at_the_core": {"+1/0": 0.35, "0/−1": 0.77}, "binding_eV_with_the_Fermi_level_at_the_window's_ends": [1.78, 2.05]}}, "by_place": {"about": "r²SCAN's binding at each unlike place that it relaxed, with the charge −1 there and in the perfect crystal.", "columns": ["x from the core's middle (Å)", "y", "the clean site's volume (% over the crystal's)", "nearest atoms", "binding (eV)"], "rows": [[2.5, -0.1, 1.8, "3 Si at 1.75–1.78 Å", 2.0], [-0.2, 0.2, 2.9, "2 Si at 1.67 Å", 1.77], [-0.2, 3.1, 1.4, "3 Si at 1.76–1.78 Å", 1.76], [0.9, 0.1, 3.4, "3 Si at 1.75–1.78 Å", 1.44]]}, "structures_in_r²SCAN": {"about": "Of the main states. Atoms are given in Å from the guest, with z along the line, and at the core y normal to {111}. The crystal's nearest neighbours are 2.36 Å apart. An interstitial's clean site is the six nearest atoms of the clean cell. A Löwdin charge depends on its basis, and suits only a comparison of the two places.", "clean_core": {"period_ang": 7.7, "in_7.70_ang_of_line": {"rings_of_3_4_5_or_7_atoms": {"5": 4, "7": 8}, "atoms_without_their_four_usual_neighbours": {}}, "shortest_and_longest_bonds_ang": {"Si–Si": [2.29, 2.52]}, "least_and_greatest_bond_angle_deg": [92, 126]}, "at_the_core": {"ang_from_the_core's_middle": 2.5, "clean_site's_Voronoi_volume_percent_over_the_crystal's": 1.8, "electron's_potential_energy_at_the_clean_site_over_the_far_atoms'_eV": -0.08, "nearest_atoms": "3 Si at 1.73–1.78 Å", "host_atoms_that_moved_over_0.3_bonds": 1, "Lowdin_charge_e": -0.91, "moment_added_to_the_cell_muB": 1.0, "guest's_Hirshfeld_moment_muB": 0.04, "atoms": ["N 0.00 0.00 0.00", "Si -0.02 0.72 1.57", "Si 1.33 -0.42 -1.09", "Si -1.67 -0.51 -0.36", "Si 0.39 0.51 -2.96", "Si -1.72 -0.45 -2.79", "Si -1.85 -2.76 0.16", "Si -3.01 0.67 1.28", "Si 1.48 -0.26 2.99", "Si 1.49 -2.74 -1.38", "Si 0.18 3.03 1.71", "Si 0.22 2.82 -2.27", "Si 3.52 0.49 -0.81", "Si -0.93 3.65 -0.21", "Si 1.49 -2.60 2.52", "Si -0.70 -3.61 -1.66", "Si -0.74 -3.32 2.24"]}, "in_the_perfect_crystal": {"nearest_atoms": "3 Si at 1.72–1.77 Å", "host_atoms_that_moved_over_0.3_bonds": 1, "Lowdin_charge_e": -0.94, "moment_added_to_the_cell_muB": 1.0, "guest's_Hirshfeld_moment_muB": 0.04, "relaxation_volume_from_the_cell's_pressure_ang3": 4.6, "atoms": ["N 0.00 0.00 0.00", "Si -0.79 -0.72 -1.36", "Si 0.70 -1.07 1.21", "Si -0.25 1.71 -0.41", "Si -0.44 -0.56 3.18", "Si 2.98 -0.56 1.23", "Si 1.88 2.60 -0.68", "Si -1.55 2.59 1.30", "Si 0.71 -1.53 -2.88", "Si -2.86 -1.52 -0.82", "Si -1.44 2.31 -2.47", "Si 2.98 1.79 1.24", "Si -0.43 1.79 3.21", "Si 0.62 -3.53 1.07", "Si 2.88 -0.61 -2.65", "Si -3.76 -0.61 1.17"]}}, "run_times": ["r²SCAN relaxation of the host alone in the dipole's cell, with a search for lower electronic states, in our DFT code (576 atoms): 301 s on 32 vCPUs (AMD EPYC).", "a search of a defect's sites and shapes, with the learned potential PET-MAD, 2 runs (576 atoms): 247 to 516 s each on 16 vCPUs (AMD EPYC, Intel Xeon).", "r²SCAN relaxation of the defect in the dipole's cell, with a search for lower electronic states, in our DFT code, 10 runs (577 atoms): 491 to 1,616 s each on 32 vCPUs (AMD EPYC, Intel Xeon).", "relaxations with a learned potential, and not DFT, 16 runs (577 atoms): 8 to 24 s each on one shared H100.", "r²SCAN relaxation of the host after the guest has left, in the dipole's cell, with a search for lower electronic states, in our DFT code, 2 runs (576 atoms): 498 to 693 s each on 32 vCPUs (AMD EPYC, Intel Xeon).", "HSE06 single point of the defect in the dipole's cell, with a search for lower electronic states, in our DFT code, 3 runs (577 atoms): 45 to 51 s each on one H200.", "HSE06 single point of the host alone in the dipole's cell, with a search for lower electronic states, in our DFT code (576 atoms): 44 s on one H200.", "r²SCAN relaxation of carriers that the clean core traps, in the dipole's cell, with a search for lower electronic states, in our DFT code, 2 runs (576 atoms): 362 to 719 s each on 32 vCPUs (AMD EPYC).", "dielectric-dependent r²SCAN hybrid single point of the defect in the dipole's cell, with a search for lower electronic states, in our DFT code (577 atoms): 66 s on one H200.", "dielectric-dependent r²SCAN hybrid single point of the host alone in the dipole's cell, with a search for lower electronic states, in our DFT code (576 atoms): 59 s on one H200.", "r²SCAN relaxation of the host alone in the perfect supercell, with a search for lower electronic states, in our DFT code (576 atoms): 321 s on 32 vCPUs (AMD EPYC).", "r²SCAN relaxation of the defect in the perfect supercell, with a search for lower electronic states, in our DFT code, 8 runs (577 atoms): 359 to 2,546 s each on 32 vCPUs (AMD EPYC).", "HSE06 single point of the defect in the perfect supercell, with a search for lower electronic states, in our DFT code (577 atoms): 42 s on one H200.", "HSE06 single point of the host alone in the perfect supercell, with a search for lower electronic states, in our DFT code (576 atoms): 47 s on one H100.", "HSE06 single point of the defect in the perfect supercell, with a search for lower electronic states, in our DFT code, 2 runs (577 atoms): 51 to 52 s each on one H100.", "dielectric-dependent r²SCAN hybrid single point of the defect in the perfect supercell, with a search for lower electronic states, in our DFT code (577 atoms): 63 s on one H200.", "dielectric-dependent r²SCAN hybrid single point of the host alone in the perfect supercell, with a search for lower electronic states, in our DFT code (576 atoms): 56 s on one H200."]}